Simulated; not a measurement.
{"formula": "CuMnAm2O6", "space_group": "P2_1/c", "property": "magnetic ground state among collinear orders", "method": {"name": "r²SCAN+U (U = 3 eV on Cu and 1.7 eV on Mn)", "program": "dft", "known_error": "On oxides and halides with a U in our tests, it told rightly whether a magnet has a net moment or is an antiferromagnet in 158 of 184, missed measured ordered moments by 0.3 μB on average, and gave an order to 10 of 11 that really have none."}, "notes": ["The moments are spins alone, and a site's is that within a sphere whose radius is about 0.4 of its atom's shortest bond.", "A label such as O1 counts that element's sites, in the structure's order.", "The values with spin–orbit coupling rest on a further run, with no atom moved and the spins started along c. All the others leave it out.", "The polarisation is averaged over about 0.1 eV.", "Nearly all the compounds of Am from which the hull is built are copies of like elements' compounds, so a missing competing phase is likelier than usual.", "A partly filled 5f shell has several states in r²SCAN, and a calculation can end in one that is up to 0.1 eV per atom above the lowest, with another gap and another ranking of the magnetic orders. In our tests against measurement, r²SCAN bound trivalent americium too weakly, by about 0.8 eV for each Am atom, and tetravalent by 0.4. So it can make americium divalent where it really isn't.", "The moments on americium are the spins alone, without the orbital moment. In trivalent americium, the usual kind, the orbital moment cancels the spin, so americium may really have no moment."], "caution": "Some of these results are doubtful; see the notes after them.", "structure": {"cell": {"a": 5.43, "b": 5.696, "c": 9.266, "beta": 125.99}, "sites": [["Cu", "2a", 0, 0, 0], ["Mn", "2d", 0.5, 0, 0.5], ["Am", "4e", 0.2468, 0.0544, 0.751], ["O", "4e", 0.1624, 0.1659, 0.4603], ["O", "4e", 0.2909, 0.7013, 0.4624], ["O", "4e", 0.3348, 0.0265, 0.2521]], "relaxed_in": "r²SCAN+U (U = 3 eV on Cu and 1.7 eV on Mn)", "starting_structure": "a guess, made by putting other elements into another crystal's structure, with its cell estimated from like compounds, by learned potentials and a fit to DFT's volumes"}, "values": {"magnetic_order": "ferrimagnetic", "kind_of_order_is_decided_in_this_method": true, "net_moment_μB_per_formula_unit": 14.0, "magnetisation_T": 1.41, "site_moments_μB": {"Cu": -0.58, "Mn": 2.81, "Am": 5.29, "O1": -0.07, "O2": -0.11, "O3": -0.08}, "spin_polarisation_at_fermi_level_percent": 100, "whole_band_gap_of_the_insulating_spin_eV": 3.35, "with_spin_orbit": {"sizes_of_spin_moments_μB": {"Cu": 0.54, "Mn": 2.85, "Am": 5.06}, "net_spin_moment_μB_per_formula_unit": 13.67}, "without_it_on_the_same_k_points": {"sizes_of_spin_moments_μB": {"Cu": 0.58, "Mn": 2.81, "Am": 5.29}, "net_spin_moment_μB_per_formula_unit": 14.0}, "list_of_orders": [{"order": "parallel spins on Mn and Am with Cu opposed", "energy_meV_per_magnetic_atom": 0}, {"order": "spins opposed in none of the Am–Mn pairs at 3.15 Å, all at 3.30 Å, none at 3.67 Å and all of the Am–Am pairs at 5.14 Å", "energy_meV_per_magnetic_atom": 15.1}, {"order": "Am opposed to Mn (spins opposed in all of the Am–Mn pairs at 3.15 Å, all at 3.30 Å, all at 3.67 Å and none of the Am–Am pairs at 5.14 Å)", "energy_meV_per_magnetic_atom": 17.2}]}, "ground_state": {"method": "r²SCAN+U", "program": "dft", "energy_above_hull_meV_per_atom": 99}, "notes_on_the_results": {"notes": ["By their coarse meshes of k-points, the list's energies can be several meV off.", "Spins are opposed in all of the Am–Cu pairs at 3.16 Å and in all at 3.29 Å. The pairs that O bridges at over 140° are Cu–O–Mn at 3.75 Å (152°) and 3.93 Å (146 to 147°), all opposed; and Am–O–Am at 5.14 Å (153 to 156°), all parallel.", "This is the lowest state found from ten collinear starts. The list's distances and energies, per Cu or Mn or Am atom, are from rougher runs with fewer k-points, on the structure relaxed from parallel spins. With the two compared states relaxed and with the full k-points, the best other state whose large spins aren't parallel, with Am opposed to Mn, lies 8.9 meV per Cu or Mn or Am atom higher. The list leaves out further states, from +23 up.", "The electrons with a U may settle in several states, and this is the lowest that a search found in this cell.", "It is a half-metal, with its gap in the minority spin. r²SCAN puts the filled 5f levels of americium too high and the empty ones too low, which can close a gap, and then makes its magnetic order and spin polarisation unreliable.", "The crystal comes out as a metal with its U, which suits insulators: a U favours moments, and an order of charges or orbitals that would open a gap can be missed.", "Spin–orbit coupling takes the ground state's density of states at the Fermi level from 0.24 to 0.55 per eV per atom. So large a change may come from a sharp peak, and is then unreliable."]}}